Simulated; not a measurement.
{"formula": "Tl2S", "space_group": "R3", "property": "relaxed structure and ground state", "method": {"name": "rVV10", "program": "VASP 6.6.1", "in_general": "The crystal is relaxed with density functional theory in VASP, a plane-wave PAW code, using rVV10, a nonlocal van der Waals functional, with spin. DFT starts from a learned potential's guess (PET-MAD or PET-OMat) where that lies near the starting structure, and from the starting structure too where the guess goes far. A few collinear magnetic orders are tried wherever a moment survives, and the relaxation keeps the starting symmetry unless such an order lowers it. All this is at 0 K, for perfectly ordered crystals, without zero-point energy, spin–orbit coupling or a Hubbard U. VASP gives the energies, forces and stresses, and our own optimiser moves the atoms and the cell, with the stress corrected for the finite cutoff.", "caveats": ["Spin–orbit coupling, which is left out, may narrow or close this gap. In our tests on 202 insulators with thallium, pooled over methods from PBE and r²SCAN to hybrids and G₀W₀, it took 0.15 eV off the gap in the median, and up to 1.0."]}, "structure": {"cell": {"a": 12.576, "c": 18.136}, "sites": [["Tl", "9b", 0.0793, 0.8748, 0], ["Tl", "9b", 0.0939, 0.5602, 0.9812], ["Tl", "9b", 0.0964, 0.568, 0.3143], ["Tl", "9b", 0.2001, 0.4265, 0.8495], ["Tl", "9b", 0.2072, 0.0808, 0.8321], ["Tl", "9b", 0.2056, 0.084, 0.4971], ["S", "3a", 0, 0, 0.1115], ["S", "3a", 0, 0, 0.3865], ["S", "3a", 0, 0, 0.7233], ["S", "9b", 0.002, 0.6602, 0.1032], ["S", "9b", 0.0073, 0.3411, 0.7273]], "relaxed_in": "rVV10", "starting_structure": "a measured one from the Crystallography Open Database", "before_relaxation": {"space_group": "R3", "cell": {"a": 12.15, "c": 18.19}, "sites": [["Tl", "9b", 0.0773, 0.8743, 0], ["Tl", "9b", 0.0935, 0.562, 0.9812], ["Tl", "9b", 0.0948, 0.5679, 0.3122], ["Tl", "9b", 0.1986, 0.426, 0.8494], ["Tl", "9b", 0.2045, 0.0791, 0.8298], ["Tl", "9b", 0.2066, 0.0821, 0.496], ["S", "3a", 0, 0, 0.1146], ["S", "3a", 0, 0, 0.3859], ["S", "3a", 0, 0, 0.7187], ["S", "9b", 0.0025, 0.663, 0.105], ["S", "9b", 0.0099, 0.3425, 0.7248]]}}, "values": {"volume_Å3_per_atom": 30.67, "density_g_per_cm3": 7.96, "formation_energy_eV_per_atom": -0.372, "band_gap_eV": 0.87, "least_direct_gap_eV": 0.99, "magnetic_order": "none"}, "measured": ["Measured at an unlisted temperature: a = 12.150 Å and c = 18.190 Å (Giester et al., Journal of Solid State Chemistry, 2002; COD 9012277). The relaxed volume is 6.8% larger. In the measured cell, the relaxed fractional coordinates put every atom within 0.08 Å of its measured place."], "notes_on_the_results": {"notes": ["Relaxed Tl₂S: space group R3, 27 atoms in the primitive cell, 30.67 Å³ per atom, 7.96 g/cm³", "Neighbours: Tl1 and Tl5 have 3 S at 2.90 to 3.02 Å and 2 Tl at 3.67 Å [TlS₃, with angles of 89, 90 and 92°]. Tl2 and Tl4 have 3 S at 2.92 to 3.06 Å and 4 Tl at 3.54 to 3.70 Å. Tl3 has 3 S (1 at 2.93, 1 at 2.95 and 1 at 3.09 Å) and 5 Tl (1 at 3.65, 3 at 3.67 and 1 at 3.70 Å). Tl6 has 3 S (1 at 2.91, 1 at 2.99 and 1 at 3.02 Å) and 3 Tl (1 at 3.65 and 2 at 3.67 Å). S1, S2, S3, S4 and S5 have 6 Tl at 2.90 to 3.09 Å [STl₆ octahedron, angles 74 to 108°].", "The strongest bonds, judged by their lengths, form layers, and the shortest contact between those is Tl–Tl at 3.54 Å.", "DFT ends in this structure both from the starting structure and from a learned potential's guess.", "Formation energy: −0.372 eV per atom, from hcp Tl (space group P6_3/mmc) and orthorhombic S₈ (space group Fddd).", "Magnetism: no moments survive from a start with parallel spins.", "Band gap (rVV10): 0.87 eV, indirect, from a point near k = (0, 0, 0.17) to the zone-boundary point k = (0, 0.5, 1). The least direct gap is 0.99 eV, at a point near k = (0.08, 0.16, 0.48). Spin–orbit coupling, which is left out, may narrow or close this gap. In our tests on 202 insulators with thallium, pooled over methods from PBE and r²SCAN to hybrids and G₀W₀, it took 0.15 eV off the gap in the median, and up to 1.0. Here k is in the reciprocal axes of the conventional cell."]}, "run_times": {"this_calculation": ["The learned potential PET-MAD, first guess at the structure, which DFT may not use (27 atoms): 13 s on 4 vCPUs (AMD EPYC).", "VASP, rVV10 single point, 2 runs (27 atoms, 9 k-points, spin-polarised, light settings): 1.7 to 2.6 min each on 32 vCPUs (AMD EPYC).", "The learned potential PET-OMat, finite-difference Hessian to precondition DFT's relaxation, 3 runs (27 atoms): 16 to 20 s each on 4 vCPUs (AMD EPYC), summing to 54 s.", "VASP, rVV10 relaxation, 3 runs (27 atoms): from 6.9 min (9 k-points, 5 steps) to 63 min (32 k-points, 3 steps) on 32 vCPUs (AMD EPYC), summing to 94 min.", "VASP, rVV10 single point with band energies (27 atoms, 32 k-points, bands at 146 k-points): 27 min on 32 vCPUs (AMD EPYC).", "Together these used 67 vCPU-hours."]}}